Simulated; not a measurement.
{"formula": "La2Mn2O3Se2", "space_group": "I4/mmm", "property": "infrared spectrum", "method": {"name": "r²SCAN, from the harmonic vibrations at Γ and the Born charges, with those charges from Berry phases, and with the electronic permittivity in PBEsol+U (U = 3.9 eV on Mn)", "program": "dft", "known_error": "In our tests of r²SCAN on 200 measured infrared and Raman lines of 41 crystals, half of the frequencies were within 1.6% and nine in ten within 7%, soft ones worst, but no intensity was compared with a measurement; none of those tests was on a magnet."}, "notes": ["By symmetry, the optical modes are 2A1g + B1g + 3Eg, seen in Raman spectra alone; 4A2u + 5Eu, seen in infrared spectra alone; and B2u, seen in neither.", "The lines are at their harmonic, transverse frequencies. Stability away from Γ wasn't calculated. Intensities are areas, averaged over directions and for a mole of the formula as it's written. A relative one has the largest as 100, and is null where symmetry forbids the line. Brackets give the direction of the field that is absorbed. Only the main shares of the kinetic energy are given. A line with no motion named may still stretch bonds.", "The remaining notes are on the crystal's structure and ground state.", "r²SCAN can choose the wrong magnetic order, or give one to a crystal that really has none."], "caution": "Some of these results are doubtful; see the notes after them.", "structure": {"cell": {"a": 4.11, "c": 19.157}, "sites": [["La", "4e", 0, 0, 0.1867], ["Mn", "4c", 0, 0.5, 0], ["O", "2a", 0, 0, 0], ["O", "4d", 0, 0.5, 0.25], ["Se", "4e", 0, 0, 0.4011]], "relaxed_in": "r²SCAN", "starting_structure": "a calculated one from the Materials Project"}, "values": {"infrared_active_lines": 9, "strongest_line_cm-1": 294, "its_intensity_km_per_mol": 2789, "total_intensity_km_per_mol": 7469, "highest_polar_longitudinal_frequency_cm-1": 525, "lines": [{"frequency_cm-1": 60, "symmetry": "A2u (∥ c)", "relative_intensity": 6, "raman_active": false, "kinetic_energy": "La 43%, Se 21%, O 21%"}, {"frequency_cm-1": 63, "symmetry": "Eu (⊥ c)", "relative_intensity": 0, "raman_active": false, "kinetic_energy": "Mn 47%, La 39%"}, {"frequency_cm-1": 66, "symmetry": "B2u", "relative_intensity": null, "raman_active": false, "kinetic_energy": "Mn 100%"}, {"frequency_cm-1": 102, "symmetry": "Eg", "relative_intensity": null, "raman_active": true, "kinetic_energy": "Se 81%, La 19%"}, {"frequency_cm-1": 113, "symmetry": "Eu (⊥ c)", "relative_intensity": 36, "raman_active": false, "kinetic_energy": "Se 63%, Mn 31%"}, {"frequency_cm-1": 124, "symmetry": "Eg", "relative_intensity": null, "raman_active": true, "kinetic_energy": "La 81%, Se 19%"}, {"frequency_cm-1": 155, "symmetry": "A2u (∥ c)", "relative_intensity": 11, "raman_active": false, "kinetic_energy": "Se 49%, Mn 38%"}, {"frequency_cm-1": 160, "symmetry": "A1g", "relative_intensity": null, "raman_active": true, "kinetic_energy": "Se 77%, La 23%"}, {"frequency_cm-1": 175, "symmetry": "Eu (⊥ c)", "relative_intensity": 2, "raman_active": false, "kinetic_energy": "Mn 91%"}, {"frequency_cm-1": 196, "symmetry": "A1g", "relative_intensity": null, "raman_active": true, "kinetic_energy": "La 77%, Se 23%"}, {"frequency_cm-1": 229, "symmetry": "A2u (∥ c)", "relative_intensity": 14, "raman_active": false, "kinetic_energy": "O 70%, Mn 27%"}, {"frequency_cm-1": 294, "symmetry": "Eu (⊥ c)", "relative_intensity": 100, "raman_active": false, "kinetic_energy": "O 91%"}, {"frequency_cm-1": 306, "symmetry": "B1g", "relative_intensity": null, "raman_active": true, "kinetic_energy": "O 100%"}, {"frequency_cm-1": 420, "symmetry": "Eg", "relative_intensity": null, "raman_active": true, "kinetic_energy": "O 100%"}, {"frequency_cm-1": 442, "symmetry": "Eu (⊥ c)", "relative_intensity": 57, "raman_active": false, "kinetic_energy": "O 86%", "motion": "stretches Mn–O"}, {"frequency_cm-1": 456, "symmetry": "A2u (∥ c)", "relative_intensity": 42, "raman_active": false, "kinetic_energy": "O 89%"}]}, "ground_state": {"method": "r²SCAN", "program": "dft", "energy_above_hull_meV_per_atom": 0, "magnetic_order": "antiferromagnetic"}, "notes_on_the_results": {"notes": ["HSE06 gave no electronic permittivity. The response to a field didn't converge with the k-points of our usual mesh, and no finer one was run. So PBEsol stood in for HSE06, with a U of 3.9 eV on Mn. In our tests PBEsol+U's value was 8 to 34% above HSE06's in seven magnets, and 81% in one with a narrow gap, so it doesn't compare well with another crystal's in HSE06.", "The Born charges, as means over directions and each element's atoms, are 4.52 for La, 2.62 for Mn, −3.07 for O and −2.53 for Se.", "The remaining notes are on the crystal's structure and ground state.", "Without a U, the gap in r²SCAN of a compound with moments on an open d shell can be several times too narrow."]}, "run_times": {"this_property": ["r²SCAN finite-difference Γ-point phonons with their ground state (18 atoms, 50 k-points, spin-polarised): 2.7 min on 16 vCPUs (AMD EPYC).", "r²SCAN single point with Berry-phase polarisation (18 atoms, 98 k-points, spin-polarised): 3.7 min on 4 vCPUs (AMD EPYC).", "r²SCAN single point with Berry-phase polarisation, 12 runs (18 atoms, 98 k-points, spin-polarised): 68 s to 3.6 min each on 16 vCPUs, summing to 27 min.", "HSE06 single point (18 atoms, 25 k-points, spin-polarised): 1.7 min on 16 vCPUs (AMD EPYC).", "HSE06 DFPT permittivity and Born charges with their ground state (18 atoms, 25 k-points, spin-polarised): 20 min on 32 vCPUs (Intel Xeon).", "PBEsol+U single point, 2 runs (18 atoms, spin-polarised): 16 s (32 k-points) and 35 s (128 k-points) on 4 vCPUs (AMD EPYC).", "PBEsol+U single point with band energies (18 atoms, 128 k-points, bands at 43 k-points, spin-polarised): 15 s on 16 vCPUs (AMD EPYC).", "PBEsol+U single point with band energies, 2 runs (18 atoms, 128 k-points, spin-polarised): 44 s (bands at 13 k-points) and 44 s (bands at 10 k-points) on 4 vCPUs (AMD EPYC).", "PBEsol+U DFPT permittivity and Born charges with their ground state, 2 runs (18 atoms, spin-polarised): 1.9 min (25 k-points) and 3.2 min (50 k-points, 6×6×6 k-mesh for the field's response in a reduced basis) on 16 vCPUs.", "Together these used 21 vCPU-hours."]}}